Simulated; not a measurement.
{"formula": "Ta5Ge3", "space_group": "I4/mcm", "property": "surface energy and work function", "of": {"face": "(1 1 0)", "terminations": ["2 Ge, with 2 Ta at 1.06 Å beneath it as cut", "2 Ta, with Ge at 0.13 Å beneath it as cut"]}, "method": {"name": "r²SCAN on a slab", "program": "dft", "known_error": "In our r²SCAN tests, work functions were 0.2 eV too low on average and up to 0.7 (37 faces of 16 crystals), and five elements' mean surface energies within 21% of measurement; compounds' are untested."}, "notes": ["The surface stress is rough: in our test on one face of a metal, it went from 0.8 to 1.9 N/m with the mesh and the thickness.", "The cut breaks 32.5 Ta–Ge (2.68 to 2.70 Å) and 21.7 Ta–Ta (3.34 to 3.36 Å) bonds per nm², for the two new faces together.", "The slab's two sides differ, so its energy and stress are their means, and any pair of numbers is in the order of the terminations.", "The slab is bare and stoichiometric. A learned potential (PET-OMat) chose its cut and starting positions, from which r²SCAN relaxed it, with its middle held. A reconstruction may have been missed, and no other thickness was tried.", "The values leave out spin–orbit coupling."], "values": {"mean_surface_energy_J_per_m2": 2.31, "work_function_eV": [4.87, 4.04], "mean_tensile_surface_stress_averaged_over_directions_N_per_m": 3.9, "outer_atoms_move_out_from_slab_middle_A": [{"Ge": 0.02}, {"Ta": -0.14}]}, "structure": {"cell": {"a": 10.106, "c": 5.16}, "sites": [["Ta", "4b", 0, 0.5, 0.25], ["Ta", "16k", 0.0745, 0.2231, 0], ["Ge", "4a", 0, 0, 0.25], ["Ge", "8h", 0.1667, 0.6667, 0]], "relaxed_in": "r²SCAN", "starting_structure": "a calculated one from the Materials Project", "slab": {"atoms": 32, "thickness_A": 14.3, "surface_cell": {"a": 5.16, "b": 7.6, "gamma": 70.2}}}, "ground_state": {"method": "r²SCAN", "program": "dft", "energy_above_hull_meV_per_atom": 21, "magnetic_order": "none"}, "notes_on_the_results": {"notes": ["Another cut of this face gives 2.2 J/m².", "The remaining notes are on the crystal's structure and ground state.", "The crystal lies 21 meV per atom above another structure of this formula, one from our own calculations in space group I4/mcm too but with its atoms arranged differently.", "Spin–orbit coupling takes the ground state's density of states at the Fermi level from 0.41 to 0.32 per eV per atom."]}, "run_times": {"this_property": ["The learned potential PET-OMat, first guess at the structure, which DFT may not use (16 atoms): 12 s on 4 vCPUs (AMD EPYC).", "The learned potential PET-OMat, screening and relaxations of candidate slabs, 3 runs (at most 112 atoms): from 71 s (1 face) to 3.3 min (12 faces) on 16 vCPUs (AMD EPYC), summing to 6.3 min.", "r²SCAN relaxation in a fixed cell, 4 runs (cell with vacuum): from 47 s (32 atoms, 49 k-points, 5 steps) to 1.9 min (64 atoms, 20 k-points, 7 steps) on 16 vCPUs (AMD EPYC), summing to 4.8 min.", "r²SCAN single point, 3 runs: from 5 s (48 atoms, 64 k-points, cell with vacuum) to 7 s (32 atoms, 480 k-points) on one H100 GPU, summing to 19 s.", "r²SCAN single point, 3 runs: from 71 s (16 atoms, 960 k-points) to 4.7 min (16 atoms, 858 k-points) on 4 vCPUs, summing to 8.7 min.", "r²SCAN single point, 2 runs: 39 s (16 atoms, 1,210 k-points) and 42 s (32 atoms, 121 k-points, cell with vacuum) on 16 vCPUs (AMD EPYC).", "Together these used 3.9 vCPU-hours and 19 s of an H100.", "These runs were for 4 cuts of its faces together."]}}